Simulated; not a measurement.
{"formula": "Sr2CaI6", "space_group": "C2/m", "property": "band gap", "method": {"name": "HSE06, without phonons or spin–orbit coupling, but for the values that name the coupling", "program": "dft"}, "notes": ["HSE06's band edges were sought on its k-mesh, at points where the ground state's bands lie at or near their edges, and where its own levels pointed to a narrower gap. So a place that symmetry doesn't fix is usually taken from those bands, and is only rough.", "The change that spin–orbit coupling makes to the gap is from HSE06 made self-consistent with it.", "Coordinates of k are in the reciprocal axes of the conventional cell."], "structure": {"cell": {"a": 19.337, "b": 4.654, "c": 8.851, "beta": 98.27}, "sites": [["Sr", "4i", 0.3341, 0, 0.6728], ["Ca", "2a", 0, 0, 0], ["I", "4i", 0.1638, 0, 0.0672], ["I", "4i", 0.1633, 0, 0.5855], ["I", "4i", 0.4955, 0, 0.2405]], "relaxed_in": "r²SCAN+rVV10", "starting_structure": "a calculated one from the Alexandria database"}, "values": {"band_gap_eV": 4.55, "gap_type": "indirect", "valence_top_at": "Γ", "conduction_bottom_at": "zone-boundary point k = (1, 0, 0)", "least_direct_gap_eV": 4.72, "least_direct_gap_at": "near k = (0.45, 0, 0.03)", "band_gap_with_spin_orbit_eV": 4.26, "least_direct_gap_with_spin_orbit_eV": 4.45}, "ground_state": {"method": "r²SCAN+rVV10", "program": "dft", "energy_above_hull_meV_per_atom": 14, "band_gap_eV": 3.95, "band_gap_with_spin_orbit_eV": 3.7, "magnetic_order": "none"}, "notes_on_the_results": {"on_the_method": {"known_error": "In our tests on ten ionic halides to which it gave 4 to 6 eV, HSE06 was 1.1 to 2.6 eV narrower than the measured band gap."}}, "run_times": {"this_property": ["HSE06 single point with band energies, 2 runs (9 atoms): 12 s (10 k-points, bands at 2 k-points) and 25 s (15 k-points, bands at 6 k-points) on 16 vCPUs (Intel Xeon).", "HSE06+SOC single point with band energies (9 atoms, 10 k-points, bands at 2 k-points): 82 s on 16 vCPUs (Intel Xeon).", "Together these used 32 vCPU-minutes."]}}